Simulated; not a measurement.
{"formula": "Y3Cu2Zn9", "space_group": "Immm", "property": "optical response and colour of a metal", "method": {"name": "r²SCAN", "program": "dft", "known_error": "In our tests on 21 metals, its reflectance near 633 nm missed the measured one by 4 percentage points in the median, but by 19 to 28 in copper, TiN and AuAl₂, and in an earlier test by 38 in VN."}, "notes": ["The spectrum is that of independent particles, without local fields or spin–orbit coupling. The free electrons' damping isn't calculated, but taken as 0.1 eV. The transitions between bands are smeared by 0.1 eV, and their lifetimes, which would smooth peaks and dips, are left out.", "A reflectance is a flat surface's at normal incidence, and the colour is that of its mirror reflection in daylight. They and ε are means over polarisations. The film is free-standing and has that mean ε, and the sunlight is AM1.5G. The sphere is far smaller than the wavelength, and a value for a range is a mean over photon energy.", "The lowest plasmon is taken as the first energy at which ε₁ rises through zero with an ε₂ under 2, or under 5 if that zero is sharp. The strongest peak of energy loss can lie far higher. Over 8 eV ε₁ often grazes zero, so the plasmon can be many eV wide, and another zero could have counted. Its energy hasn't been tested against measurement."], "values": {"unscreened_plasma_energy_of_free_electrons_eV": 3.92, "least_unscreened_plasma_energy_over_polarisations_eV": 3.52, "polarisation_of_plasmon_and_onset": "along a", "lowest_plasmon_eV": 13.39, "interband_onset_eV": null, "reflectance_percent": {"450 nm": 54, "550 nm": 58, "633 nm": 67, "650 nm": 68}, "permittivity_at_633_nm": {"ε1": -11, "ε2": 18}, "interband_ε2": {"0.5 eV": 85, "0.75 eV": 61, "1 eV": 47, "1.25 eV": 36, "1.5 eV": 27, "2 eV": 17, "3 eV": 9.1, "5 eV": 7.7}, "plasmonic_quality_−ε1/ε2_at_633_nm": 0.64, "colour_CIELAB": {"L*": 82, "a*": 5, "b*": 6, "C*": 7}, "sunlight_absorbed_by_an_opaque_piece_percent": 34, "daylight_through_a_10_nm_film_percent": 29, "width_of_hyperbolic_range_eV": 0.0, "absorption_of_a_small_sphere_in_water_um2_per_um3": {"400 to 700 nm": 21, "700 to 1350 nm": 4.0}, "mean_interband_ε2_from_800_to_2500_nm": 48}, "structure": {"cell": {"a": 4.294, "b": 8.731, "c": 12.713}, "sites": [["Y", "2a", 0, 0, 0], ["Y", "4i", 0, 0, 0.2984], ["Cu", "4h", 0, 0.1832, 0.5], ["Zn", "2d", 0.5, 0, 0.5], ["Zn", "8l", 0, 0.2827, 0.1314], ["Zn", "8l", 0, 0.3574, 0.341]], "relaxed_in": "r²SCAN", "starting_structure": "a calculated one from the Alexandria database"}, "ground_state": {"method": "r²SCAN", "program": "dft", "energy_above_hull_meV_per_atom": 29, "magnetic_order": "none"}, "notes_on_the_results": {"notes": ["The free electrons' plasma energy is 3.92 eV (4.5 along a, 3.7 along b and 3.5 along c). The plasmon is given for light polarised along a, where the crystal conducts best. That polarisation's ε₁ first rises through zero at 2.89 eV, but with an ε₂ of 9.6 that is too damped to count as a plasmon. The lowest zero that is sharp, or has little loss, is the plasmon at 13.39 eV.", "For light polarised along a, the ε₂ of the transitions between bands is already over 1 at 0.3 eV, the lowest energy that is looked at, so no onset is given. A clear window, in which it stays under 1 just above the plasmon, is looked for only where the plasmon lies under 5 eV.", "At 633 nm, depending on the polarisation, it reflects 66% along a, 69% along b and 67% along c, a contrast of 3 points.", "The absorption of a small sphere of it in water has no strong, clear peak between 0.5 and 5 eV, but rises to 71 μm² per μm³ by 5 eV. The sphere's plasmon needs ε₁ near −3.5 and a small ε₂.", "From 2.89 eV to 4.05 eV, ε₁ is negative for one polarisation and positive for another. But to count as hyperbolic it has to be larger in size than ε₂ in both, and no such range is 0.05 eV wide. Within that stretch it comes nearest at 3.72 eV, where ε is 2.5 + 10i along a, −3.8 + 7.5i along b and −0.11 + 9.5i along c."]}, "run_times": {"this_property": ["r²SCAN single point with independent-particle optics (14 atoms, 288 k-points, 144-point k-mesh for the optics, 177 bands, k·p interpolation between the k-points): 2.2 min on 4 vCPUs (AMD EPYC)."]}}